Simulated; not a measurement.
{"formula": "TiTa2Sb", "space_group": "P4_2/mmc", "property": "relaxed structure and formation energy", "method": {"name": "r²SCAN", "program": "dft", "known_error": "On compounds other than oxides and halides in our tests, it missed measured formation enthalpies by 0.06 eV per atom and volumes by 1.6% on average. Its competing phases and elements may have used any of our builds. Put on one zero, their energies agreed within 0.13 meV per atom in nine of ten, but about one magnetic run in fifty ended in another state."}, "notes": ["A learned potential took the relaxation's first steps, and DFT finished it. No distortion of lower symmetry was looked for, except any that an order of spins or orbitals brings, so the crystal may be unstable against one.", "The values with spin–orbit coupling rest on a further run, with no atom moved and the spins started along c. All the others leave it out.", "The hull is built from a list of measured and predicted phases of these elements, in the same method. Most of those were relaxed by a learned potential and then loosely by DFT, which in a few left the potential's cell as it was.", "In our tests the cohesive energies of 22 transition metals missed by 0.4 eV per atom on average, and a compound carries its elements' errors in proportion.", "The states at the Fermi level are averaged over about 0.1 eV.", "The formation energy is relative to ω-Ti (lower in r²SCAN than its usual form), bcc Ta and rhombohedral Sb.", "Our list of phases has no other structure of this formula, so none was compared."], "caution": "Some of these results are doubtful; see the notes after them.", "values": {"formation_energy_eV_per_atom": -0.223, "energy_above_hull_meV_per_atom": 92, "cohesive_energy_eV_per_atom": 6.01, "band_gap_eV": 0.0, "states_at_fermi_level_per_eV_per_atom": 1.03, "unenhanced_sommerfeld_coefficient_mJ_per_K2_per_mol_of_atoms": 2.44, "density_g_per_cm3": 12.19, "volume_Å3_per_atom": 18.09, "magnetic_order": "antiferromagnetic", "kind_of_order_is_decided_in_this_method": false, "net_moment_μB_per_formula_unit": 0.0, "formation_energy_with_spin_orbit_eV_per_atom": -0.225, "band_gap_with_spin_orbit_eV": 0.0, "states_at_fermi_level_with_spin_orbit_per_eV_per_atom": 1.0, "dimensions_of_bonding": 3, "is_polar": false, "nearest_neighbours_Å": {"Ti–Ti": 2.59, "Ta–Ta": 2.64, "Ta–Sb": 2.91}, "neighbours": {"Ti": "2 Ti at 2.59 Å (180° apart), 4 Sb at 2.94 Å and 8 Ta at 3.23 Å", "Ta": "6 Ta (1 at 2.64, 1 at 2.65 and 4 at 3.19 Å), 4 Sb (2 at 2.91 and 2 at 2.95 Å) and 4 Ti at 3.23 Å", "Sb": "8 Ta (4 at 2.91 and 4 at 2.95 Å) and 4 Ti at 2.94 Å [icosahedron]"}, "lowest_mixture_of_other_formulas": [{"formula": "Ta7Sb", "space_group": "F4_132", "share_of_atoms": 0.571, "formation_energy_eV_per_atom": -0.125, "structure_is_from": "our own calculations"}, {"formula": "Ti10Sb7", "space_group": "P-31m", "share_of_atoms": 0.405, "formation_energy_eV_per_atom": -0.566, "structure_is_by_analogy": true}, {"formula": "TiSb", "space_group": "P6_3/mmc", "share_of_atoms": 0.024, "formation_energy_eV_per_atom": -0.567, "structure_is_from": "the Materials Project"}], "energy_above_that_mixture_meV_per_atom": 92}, "structure": {"cell": {"a": 5.283, "c": 5.186}, "sites": [["Ti", "2e", 0, 0, 0.25], ["Ta", "4k", 0.2504, 0.5, 0.5], ["Sb", "2c", 0, 0.5, 0]], "relaxed_in": "r²SCAN", "before_relaxation": {"source": "a calculated one from the Open Quantum Materials Database", "space_group": "P4_2/mmc", "cell": {"a": 5.31, "c": 5.185}, "sites": [["Ti", "2e", 0, 0, 0.25], ["Ta", "4k", 0.2511, 0.5, 0.5], ["Sb", "2c", 0, 0.5, 0]]}}, "notes_on_the_results": {"notes": ["The magnetic order is undecided, since the lowest states are too close to rank with confidence. DFT often gives a metal weak moments that the real one lacks, so this one's may not be real."]}, "run_times": {"relaxation_and_ground_state": ["The learned potential PET-MAD, first guess at the structure, which DFT may not use (8 atoms): 14 s on 4 vCPUs (AMD EPYC).", "r²SCAN single point, 10 runs: from 9 s (8 atoms, 250 k-points, light settings) to 60 s (16 atoms, 128 k-points, spin-polarised, light settings) on 4 vCPUs (Intel Xeon), summing to 4.5 min.", "r²SCAN single point, 4 runs (16 atoms, spin-polarised): from 21 s (128 k-points, light settings) to 34 s (300 k-points) on 16 vCPUs (Intel Xeon), summing to 1.9 min.", "r²SCAN relaxation (8 atoms, 250 k-points, 6 steps): 22 s on 4 vCPUs (Intel Xeon).", "r²SCAN single point with band energies (16 atoms, 300 k-points, bands at 148 k-points, spin-polarised): 98 s on 16 vCPUs (Intel Xeon).", "r²SCAN single point with density of states, 2 runs (16 atoms, 75 k-points, 600-point k-mesh for the density of states, spin-polarised): 42 to 54 s each on 16 vCPUs (Intel Xeon).", "r²SCAN+SOC single point with density of states (16 atoms, 75 k-points, 600-point k-mesh for the density of states): 2.7 min on 16 vCPUs (Intel Xeon).", "Together these used 2.4 vCPU-hours."]}}